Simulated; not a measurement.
{"formula": "SrAu6Ge3", "space_group": "R3", "property": "optical response and colour of a metal", "method": {"name": "r²SCAN", "program": "dft", "known_error": "In our tests on 21 metals, its reflectance near 633 nm missed the measured one by 4 percentage points in the median, but by 19 to 28 in copper, TiN and AuAl₂, and in an earlier test by 38 in VN."}, "notes": ["The spectrum is that of independent particles, without local fields or spin–orbit coupling. The free electrons' damping isn't calculated, but taken as 0.1 eV. The transitions between bands are smeared by 0.1 eV, and their lifetimes, which would smooth peaks and dips, are left out.", "A reflectance is a flat surface's at normal incidence, and the colour is that of its mirror reflection in daylight. They and ε are means over polarisations. The film is free-standing and has that mean ε, and the sunlight is AM1.5G. The sphere is far smaller than the wavelength, and a value for a range is a mean over photon energy. The dip is the lowest clear local minimum from 390 to 750 nm, and its place is only rough.", "r²SCAN puts the filled d bands of Au too high, so any transitions from them begin too low, in a true metal by some tenths of an eV.", "The lowest plasmon is taken as the first energy at which ε₁ rises through zero with an ε₂ under 2, or under 5 if that zero is sharp. The strongest peak of energy loss can lie far higher. Over 8 eV ε₁ often grazes zero, so the plasmon can be many eV wide, and another zero could have counted. Its energy hasn't been tested against measurement."], "structure": {"cell": {"a": 6.769, "c": 16.288}, "sites": [["Sr", "3a", 0, 0, 0], ["Au", "9b", 0.0107, 0.2592, 0.1731], ["Au", "9b", 0.1507, 0.3868, 0.3528], ["Ge", "3a", 0, 0, 0.2959], ["Ge", "3a", 0, 0, 0.5456], ["Ge", "3a", 0, 0, 0.8096]], "relaxed_in": "r²SCAN", "starting_structure": "a calculated one from the Alexandria database"}, "values": {"unscreened_plasma_energy_of_free_electrons_eV": 3.63, "least_unscreened_plasma_energy_over_polarisations_eV": 3.51, "polarisation_of_plasmon_and_onset": "none, as they are those of the mean ε", "lowest_plasmon_eV": 11.26, "interband_onset_eV": null, "reflectance_percent": {"450 nm": 59, "550 nm": 60, "633 nm": 57, "650 nm": 56}, "permittivity_at_633_nm": {"ε1": -1.0, "ε2": 23}, "dip_in_reflectance": {"wavelength_nm": 670, "reflectance_percent": 55}, "interband_ε2": {"0.5 eV": 86, "0.75 eV": 44, "1 eV": 37, "1.25 eV": 30, "1.5 eV": 25, "2 eV": 24, "3 eV": 12, "5 eV": 5.1}, "plasmonic_quality_−ε1/ε2_at_633_nm": 0.04, "colour_CIELAB": {"L*": 81, "a*": 0, "b*": 1, "C*": 1}, "sunlight_absorbed_by_an_opaque_piece_percent": 39, "daylight_through_a_10_nm_film_percent": 22, "width_of_hyperbolic_range_eV": 0.0, "absorption_of_a_small_sphere_in_water_um2_per_um3": {"400 to 700 nm": 16, "700 to 1350 nm": 5.2}, "mean_interband_ε2_from_800_to_2500_nm": 41}, "ground_state": {"method": "r²SCAN", "program": "dft", "energy_above_hull_meV_per_atom": 100, "magnetic_order": "none"}, "notes_on_the_results": {"notes": ["The free electrons' plasma energy is 3.63 eV (3.5 across c and 3.9 along c). With the transitions between bands, the lowest plasmon lies at 11.26 eV, where the mean ε₁ rises through zero and ε₂, with the free electrons' part, is 1.7.", "The mean ε₂ of the transitions between bands is already over 1 at 0.3 eV, the lowest energy that is looked at, so no onset is given. A clear window, in which it stays under 1 just above the plasmon, is looked for only where the plasmon lies under 5 eV.", "The absorption of a small sphere of it in water has no strong, clear peak between 0.5 and 5 eV, but rises to 90 μm² per μm³ by 5 eV. The sphere's plasmon needs ε₁ near −3.5 and a small ε₂.", "From 1.77 eV to 1.92 eV, ε₁ is negative for one polarisation and positive for another. But to count as hyperbolic it has to be larger in size than ε₂ in both, and no such range is 0.05 eV wide. Within that stretch it comes nearest at 1.84 eV, where ε is 0.80 + 22i across c and −2.7 + 21i along c."]}, "run_times": {"this_property": ["r²SCAN single point with independent-particle optics (10 atoms, 324 k-points, 152 bands, k·p interpolation between the k-points): 4.0 min on 4 vCPUs (Intel Xeon)."]}}